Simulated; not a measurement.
{"formula": "Na3VB6O13", "space_group": "P2_12_12_1", "property": "the gap in a hybrid that is tuned to an exact condition in this crystal", "method": {"name": "an optimally tuned hybrid, starting from the crystal as relaxed in r²SCAN", "program": "Our DFT code; Quantum ESPRESSO 7.5 and the patched development version 8.0dev_s227 for the tuning; Wannier90 4.0.3", "run_in": "an optimally tuned hybrid", "in_general": "It is a PBE-based variant of Wing et al.'s hybrid (arXiv:2012.03278). Exact exchange has a share 1/ε∞ at long range. At short range it is tuned until removing an electron from a valence Wannier function costs its level's depth. Elements beyond Ni bring spin–orbit coupling. On 16 simple solids' measured cells, ours missed measured gaps by 0.13 eV on average, 0.4 at worst, allowing for omitted zero-point motion. Quantum ESPRESSO gives the energies, Wannier90 the function, pydefect the images' term and our DFT code the bands. Our own scripts find the share and the function's level and spread, and take spin–orbit coupling and off-mesh edges from a simpler hybrid.", "caveats": ["With r²SCAN's permittivity in place of a hybrid's, this version's gaps lay 0.1 eV under the published method's on average in 16 solids, and 0.3 eV under at most."]}, "notes": ["The crystal as relaxed in r²SCAN was calculated, with no atom moved, in a hybrid based on PBE whose share of exact exchange changes smoothly with the distance between electrons, from one value to another, and is half-way at 1.3 Å. That distance, set by a range parameter of 0.2 per bohr, is held fixed. Quantum ESPRESSO and Wannier90 tuned the share, and our DFT code gave the bands.", "The share at short range was tuned on a Wannier function of the topmost isolated valence bands (39 per formula unit), the one whose mean level was highest in a first trial. Its centre is at O, and its spread is 1.00 Å².", "This is the gap of a rigid lattice. Zero-point motion narrows MgO's by 0.5 eV and LiF's by 1.2 (Miglio et al., arXiv:2011.12765; Engel et al., arXiv:2205.04265)."], "structure": {"cell": {"a": 7.657, "b": 10.181, "c": 12.463}, "sites": [["Na", "4a", 0.1306, 0.0046, 0.0196], ["Na", "4a", 0.2326, 0.291, 0.2638], ["Na", "4a", 0.243, 0.7261, 0.2621], ["V", "4a", 0.0502, 0.989, 0.7466], ["B", "4a", 0.0327, 0.6299, 0.0778], ["B", "4a", 0.033, 0.3707, 0.0767], ["B", "4a", 0.094, 0.0014, 0.2741], ["B", "4a", 0.1972, 0.2739, 0.5056], ["B", "4a", 0.1997, 0.7261, 0.5047], ["B", "4a", 0.2258, 0.5015, 0.9424], ["O", "4a", 0.0259, 0.8439, 0.8027], ["O", "4a", 0.0293, 0.1174, 0.3111], ["O", "4a", 0.0436, 0.0992, 0.8432], ["O", "4a", 0.0353, 0.8846, 0.3138], ["O", "4a", 0.1066, 0.8395, 0.497], ["O", "4a", 0.1117, 0.5003, 0.0414], ["O", "4a", 0.1138, 0.1574, 0.4916], ["O", "4a", 0.122, 0.5169, 0.8442], ["O", "4a", 0.1561, 0.3856, 0.4484], ["O", "4a", 0.1663, 0.7285, 0.0761], ["O", "4a", 0.1696, 0.2737, 0.0794], ["O", "4a", 0.1746, 0.6207, 0.4372], ["O", "4a", 0.2243, 0.0013, 0.1978]], "relaxed_in": "r²SCAN", "starting_structure": "a measured one from the Crystallography Open Database"}, "values": {"band_gap_by_the_optimally_tuned_hybrid_in_eV": 6.61, "excess_of_the_least_direct_gap_over_the_band_gap_by_the_optimally_tuned_hybrid_in_eV": 0, "tuned_share_of_exact_exchange_at_short_range_in_%": 25, "spread_of_the_Wannier_function_that_it's_tuned_on_in_Å²": 1.0}, "notes_on_the_results": {"notes": ["At long range the share is 38.0%, the inverse of the electronic permittivity, which by perturbation theory in r²SCAN is 2.63, the mean of the principal values 2.58, 2.63 and 2.68.", "In exact theory, taking an electron out of the highest filled level costs just that level's depth. A solid's bands are too spread out to show whether a hybrid obeys this, so it is asked of the function. In a cell of 184 atoms, with 0.63 eV added for the hole's periodic images, taking the electron out cost within 0.01 eV of the depth at a share of 25%, and 0.43 eV less than the depth at a share of 35%. A straight line through those gives the tuned share, 25.0%. An error of a tenth in the images' term would move that by 1.5 points.", "Band gap in the tuned hybrid, without spin–orbit coupling: 6.61 eV, direct, at Γ."]}, "run_times": {"this_calculation": ["Our DFT code, r²SCAN DFPT permittivity and Born charges with their ground state (92 atoms, 12 k-points, further k-points of its own for the field's response): 92 s on 16 vCPUs (Intel Xeon).", "pydefect, image-charge correction: 2 s on 4 vCPUs (AMD EPYC).", "Our DFT code, PBE-based global hybrid single point with band energies (92 atoms, 8 k-points, bands at 4 k-points): 9.5 min on 32 vCPUs (Intel Xeon).", "Our DFT code, range-separated hybrid single point (92 atoms, 8 k-points): 5.9 min on 32 vCPUs (Intel Xeon)."]}}